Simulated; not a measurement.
{"material": "LuNi2", "space_group": "Fd-3m (227)", "method": "Plane-wave PAW DFT in our DFT code, on a perfect, fully ordered crystal, which may really be disordered, or stable only at another pressure or temperature. The main method, r²SCAN, relaxed it at 0 K within its space group, and searched its primitive cell for a lower electronic or magnetic state. Its Fermi surface is in r²SCAN, PBEsol, LAK (the meta-GGA of Lebeda, Aschebrock and Kümmel), HSE06 and r²SCAN with spin–orbit coupling, all from that structure and any moments, with no further search. Spin–orbit coupling is left out unless it's named. The interpolated bands were cut into sheets at a row of energies, for a thermal mean at 295 K, and Chambers's formula was summed over the electrons' semiclassical orbits on them, without magnetic breakdown. Except in any section on phonons, the scattering isn't calculated. Every state is assumed to have either the same mean free path λ or the same relaxation time, whose size then cancels from the weak-field Hall coefficient. In r²SCAN, PBEsol, HSE06 and r²SCAN with spin–orbit coupling the sheets are the program's coarser ones, since the run with the usual ones failed. The Hall tensors for assumed scattering in r²SCAN, PBEsol, HSE06 and r²SCAN with spin–orbit coupling, at 295 K, and any bands' parts of them, come instead from further runs, in which our own code summed the weak-field limit of Chambers's formula over the sheets' triangles, with no orbits. Those sheets were cut at the usual accuracy.", "definitions": "The Hall tensor R is that of E = (R B) × J, and is negative for electrons. Its mean is a third of its trace. The Hall density is 1/|eR|, from that mean, and counts the carriers only for a single round pocket. ρλ is the resistivity times an equal path, and its mean is that of the mean conductivity. The Hall mobility is the size of the mean R over the mean resistivity, so in an anisotropic metal it mixes directions. It's left out where the anisotropy is extreme, or puts it above the mobility for every choice of axes. The ballistic conductance is per area of the named plane. x lies along a, y in the plane of a and b, and z at right angles to both.", "tests": "Our tests, as shares of a Hall tensor's largest component (or of 0.5e-10 m³/C, if that is more), for assumed scattering: in the main method, finer meshes and sheets moved about 4,000 metals' tensors at 0 K by a median 0.3%, about one in 100 by over 10%, and the worst by 56%. Our own sum over the triangles stands in for the orbits where the usual sheets failed, where ρλ differs over tenfold between directions, or where the tensors at 0 and 295 K lie very far apart. In PBEsol, VASP with BoltzTraP2 repeated 131 cells of up to 8 atoms within a median 2.5% for equal paths and 5% for equal times, though a tenth were over about 20% off, and the worst 73%. The finer settings moved the mean transverse magnetoresistance at 100 T nm by a median 0.3% of itself and up to 20%, where it's over 0.001%. HSE06's k-mesh is twice as coarse as the others', and neither it nor the phonons' meshes were tested.", "lab_check": "Our Hall coefficients missed their lab check, which was fixed beforehand for equal paths. In 15 nonmagnetic compounds at room temperature, two of them silicides and none an aluminide, the main method's differed from the measured ones by a median 59%, with one sign wrong, and 5 of 14 elements' signs were wrong too. For equal times the compounds' differed by 57%, with no sign wrong. With the phonons' own scattering they differed by 39%, with no sign wrong, in the 14 that gave a value. Most of the measurements are of films or were read off figures, and three doubtful ones were left out. Other studies of three of our worst misses, which we looked for only afterwards, differ from those used by up to tenfold and lie nearer to ours, so these figures may overstate our errors up to twofold.", "series": ["Crystals in Fd-3m with 4 Ni and 2 X in the primitive cell: Hall coefficients", "Crystals in Fd-3m with 2 Lu and 4 X in the primitive cell: Hall coefficients"], "doubts": ["Some of these results are doubtful; see the notes after them."], "with_the_phonons'_scattering": "Its phonons weren't calculated, so its stability is unchecked too.", "Hall_coefficient_at_295_K_for_assumed_scattering_1e-10_m3_C": {"r²SCAN": {"equal_mean_free_paths": 1.17, "equal_relaxation_times": 2.9}, "PBEsol": {"equal_mean_free_paths": 1.12, "equal_relaxation_times": 3.16}, "LAK": {"equal_mean_free_paths": 1.79, "equal_relaxation_times": 2.77}, "HSE06": {"equal_mean_free_paths": 0.789, "equal_relaxation_times": 3.66}, "r²SCAN with spin–orbit coupling": {"equal_mean_free_paths": 0.946, "equal_relaxation_times": 2.93}}, "its_mean_for_equal_paths": {"sign": "All 5 methods with a value have it positive, though they share that assumption.", "range_across_methods_1e-10_m3_C": 1.0, "as_percent_of_their_mean_size": 86.0}, "from_that_mean": {"r²SCAN": {"sign": "as of holes", "Hall_density_1e22_per_cm3": 5.33, "Hall_density_per_atom": 0.762, "Hall_mobility_for_each_nm_of_path_cm2_V_s": 0.763}, "PBEsol": {"sign": "as of holes", "Hall_density_1e22_per_cm3": 5.58, "Hall_density_per_atom": 0.799, "Hall_mobility_for_each_nm_of_path_cm2_V_s": 0.711}, "LAK": {"sign": "as of holes", "Hall_density_1e22_per_cm3": 3.48, "Hall_density_per_atom": 0.498, "Hall_mobility_for_each_nm_of_path_cm2_V_s": 1.29}, "HSE06": {"sign": "as of holes", "Hall_density_1e22_per_cm3": 7.91, "Hall_density_per_atom": 1.13, "Hall_mobility_for_each_nm_of_path_cm2_V_s": 0.476}, "r²SCAN with spin–orbit coupling": {"sign": "as of holes", "Hall_density_1e22_per_cm3": 6.6, "Hall_density_per_atom": 0.944, "Hall_mobility_for_each_nm_of_path_cm2_V_s": 0.605}}, "by_band_in_r²SCAN_for_equal_paths": {"about": "The bands near the Fermi level, upwards in energy, but for those with next to no part. Two that a screw axis sticks together on a face of the zone count as one.", "bands": [{"percent_of_the_conductivity": 12.3, "part_of_the_mean_Hall_coefficient_1e-10_m3_C": 2.42}, {"percent_of_the_conductivity": 34.7, "part_of_the_mean_Hall_coefficient_1e-10_m3_C": 3.6}, {"percent_of_the_conductivity": 52.5, "part_of_the_mean_Hall_coefficient_1e-10_m3_C": -4.63}, {"percent_of_the_conductivity": 0.5, "part_of_the_mean_Hall_coefficient_1e-10_m3_C": -0.188}, {"percent_of_the_conductivity": 0.0, "part_of_the_mean_Hall_coefficient_1e-10_m3_C": -0.022}]}, "magnetoresistance": {"about": "The rise of the resistivity in a field, in % and to no finer than 0.001, for equal paths. It depends only on the field times the path. A mean is over fields and currents along x, y and z. These values have no lab check.", "transverse_mean": {"r²SCAN": {"100 T nm": 1.8, "1000 T nm": 60.0}, "PBEsol": {"100 T nm": 1.9, "1000 T nm": 57.0}, "LAK": {"100 T nm": 1.4, "1000 T nm": 54.0}, "HSE06": {"100 T nm": 1.8, "1000 T nm": 45.0}, "r²SCAN with spin–orbit coupling": {"100 T nm": 1.7, "1000 T nm": 60.0}}, "longitudinal_mean": {"r²SCAN": {"100 T nm": 1.0, "1000 T nm": 22.0}, "PBEsol": {"100 T nm": 1.0, "1000 T nm": 21.0}, "LAK": {"100 T nm": 0.78, "1000 T nm": 20.0}, "HSE06": {"100 T nm": 0.74, "1000 T nm": 16.0}, "r²SCAN with spin–orbit coupling": {"100 T nm": 0.92, "1000 T nm": 21.0}}}, "Fermi_surface": {"r²SCAN": {"rho_lambda_1e-16_ohm_m2": 15.4, "mean_speed_1e5_m_s": 3.53, "ballistic_conductance_1e15_S_m2": {"(001)": 0.47, "(110)": 0.491, "(111)": 0.5}}, "PBEsol": {"rho_lambda_1e-16_ohm_m2": 15.7, "mean_speed_1e5_m_s": 3.36, "ballistic_conductance_1e15_S_m2": {"(001)": 0.458, "(110)": 0.479, "(111)": 0.49}}, "LAK": {"rho_lambda_1e-16_ohm_m2": 13.9, "mean_speed_1e5_m_s": 3.5, "ballistic_conductance_1e15_S_m2": {"(001)": 0.522, "(110)": 0.544, "(111)": 0.553}}, "HSE06": {"rho_lambda_1e-16_ohm_m2": 16.6, "mean_speed_1e5_m_s": 5.45, "ballistic_conductance_1e15_S_m2": {"(001)": 0.439, "(110)": 0.456, "(111)": 0.463}}, "r²SCAN with spin–orbit coupling": {"rho_lambda_1e-16_ohm_m2": 15.6, "mean_speed_1e5_m_s": 3.47, "ballistic_conductance_1e15_S_m2": {"(001)": 0.461, "(110)": 0.482, "(111)": 0.492}}}, "at_0_K": {"Hall_coefficient_1e-10_m3_C": {"r²SCAN": {"equal_mean_free_paths": 2.02, "equal_relaxation_times": 3.04}}, "largest_change_of_a_component_with_finer_meshes_and_sheets_in_r²SCAN": {"equal_mean_free_paths": {"1e-10_m3_C": 0.002, "percent_of_the_largest_component": 0.1}, "equal_relaxation_times": {"1e-10_m3_C": 0.002, "percent_of_the_largest_component": 0.1}}}, "copper_calculated_likewise": {"Hall_coefficient_at_295_K_1e-10_m3_C": {"with_the_phonons'_scattering": {"r²SCAN": -0.399, "PBEsol": -0.389, "RPBE": -0.477}, "equal_mean_free_paths": {"r²SCAN": -0.357, "PBEsol": -0.358, "LAK": -0.35, "HSE06": -0.375}, "equal_relaxation_times": {"r²SCAN": -0.452, "PBEsol": -0.453, "LAK": -0.444, "HSE06": -0.472}}, "transverse_magnetoresistance_at_100_T_nm_percent": {"r²SCAN": 0.027, "PBEsol": 0.027, "LAK": 0.027, "HSE06": 0.028}}, "structure_in_r²SCAN": {"conventional_cell": {"lengths_A": [7.0028, 7.0028, 7.0028], "angles_deg": [90.0, 90.0, 90.0]}, "primitive_vectors_A": [[0.0, 3.5014, 3.5014], [3.5014, 0.0, 3.5014], [3.5014, 3.5014, 0.0]], "fractional_sites": [["Lu", 0.75, 0.75, 0.75], ["Lu", 0.5, 0.5, 0.5], ["Ni", 0.125, 0.125, 0.125], ["Ni", 0.125, 0.125, 0.625], ["Ni", 0.125, 0.625, 0.125], ["Ni", 0.625, 0.125, 0.125]]}, "notes_on_the_results": {"doubts": ["In HSE06 the program warned of a possible lower state, with a gap or unpaired spins, though true metals can get that warning too. None was searched for.", "In r²SCAN its bands' parts of the mean Hall coefficient for equal paths nearly cancel, so unequal scattering could change even its sign."]}, "run_times": ["r²SCAN relaxation of the crystal, with a search for lower electronic states, in our DFT code (6 atoms): 84 s on 32 vCPUs (AMD EPYC 9755).", "r²SCAN Fermi sheets at 295 K, with their orbits in a magnetic field, in our DFT code, in which at least one calculation stopped for want of memory: 606 s on 16 vCPUs (Intel Xeon).", "r²SCAN Fermi sheets at 295 K, with their orbits in a magnetic field, in our DFT code (6 atoms): 62 s on 16 vCPUs (Intel Xeon).", "r²SCAN Fermi sheets at 0 K, with their orbits in a magnetic field, in our DFT code, 2 runs (6 atoms): 16 to 39 s each on 16 vCPUs (Intel Xeon).", "PBEsol Fermi sheets at 295 K, with their orbits in a magnetic field, in our DFT code, in which at least one calculation stopped for want of memory: 162 s on 16 vCPUs (AMD EPYC).", "PBEsol Fermi sheets at 295 K, with their orbits in a magnetic field, in our DFT code (6 atoms): 65 s on 16 vCPUs (Intel Xeon).", "LAK Fermi sheets at 295 K, with their orbits in a magnetic field, in our DFT code (6 atoms): 179 s on 16 vCPUs (AMD EPYC).", "HSE06 Fermi sheets at 295 K, with their orbits in a magnetic field, in our DFT code, in which at least one calculation stopped for want of memory: 86 s on 16 vCPUs (AMD EPYC).", "HSE06 Fermi sheets at 295 K, with their orbits in a magnetic field, in our DFT code (6 atoms): 38 s on 16 vCPUs (AMD EPYC).", "r²SCAN with spin–orbit coupling Fermi sheets at 295 K, with their orbits in a magnetic field, in our DFT code, in which at least one calculation stopped for want of memory: 93 s on 16 vCPUs (AMD EPYC).", "r²SCAN with spin–orbit coupling Fermi sheets at 295 K, with their orbits in a magnetic field, in our DFT code (6 atoms): 46 s on 16 vCPUs (AMD EPYC).", "r²SCAN Fermi sheets at 295 K, for the sum over their triangles, in our DFT code (6 atoms): 405 s on 16 vCPUs (AMD EPYC).", "PBEsol Fermi sheets at 295 K, for the sum over their triangles, in our DFT code (6 atoms): 274 s on 16 vCPUs (Intel Xeon).", "HSE06 Fermi sheets at 295 K, for the sum over their triangles, in our DFT code (6 atoms): 289 s on 16 vCPUs (Intel Xeon 6975P-C).", "r²SCAN with spin–orbit coupling Fermi sheets at 295 K, for the sum over their triangles, in our DFT code, in which at least one calculation stopped for want of memory: 89 s on 16 vCPUs (Intel Xeon 6975P-C).", "r²SCAN with spin–orbit coupling Fermi sheets at 295 K, for the sum over their triangles, in our DFT code (6 atoms): 211 s on 32 vCPUs (Intel Xeon)."]}